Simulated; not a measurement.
{"formula": "Eu3(BO3)2", "space_group": "C2/c", "property": "lattice thermal conductivity", "of": {"temperature_K": 300}, "method": {"name": "the phonons' Boltzmann equation with three-phonon, four-phonon and isotope scattering but none by spins, and wave-like tunnelling between branches, on forces from r²SCAN", "program": "The DFT code, phono3py 4.13 and FourPhonon 1.3, with our own scripts for the force constants", "known_error": "In our test of r²SCAN near 300 K on 44 crystals that are bonded in three dimensions, it lay typically 13% above single crystals' measured values and 50% above polycrystals', and one in ten was off by a factor of 2. None of those was a metal or a magnet, or held hydrogen."}, "notes": ["The conductivity is a mean over directions, for the perfect lattice as it is at 0 K, whether or not that survives to this temperature.", "The force constants were fitted to the forces in 36 randomly displaced supercells, with Born charges found by perturbation theory with PBEsol+U, on the crystal as relaxed in that, with a U of 8.8 eV on Eu.", "The forces are those of the ferromagnetic state that was calculated, at 0 K. Heat that the spins carry is left out, and so is their scattering of phonons. That scattering would lower the lattice's part, above all where the spins are disordered. In our test at 300 K, MnF₂, MnO and MnTe, and NiO and Fe₂O₃ with a U, came out at 0.7 to 1.4 times their measured conductivities, but Cr₂O₃ at 3.4 times.", "The strongest bonds set the cubic forces' share, which says little of a loosely held atom.", "The carriers' medians are weighted by the heat that each mode carries, and that of the free path needn't be the product of the other two. These medians follow whichever modes still carry the heat, so more scattering can raise them.", "Branches are counted from the lowest at each wavevector.", "The phonons' mesh has 250 wavevectors, and a listed mode's share of the heat is that of all its equivalent wavevectors together. The modes nearest Γ also stand for the longer waves that the mesh misses, so their shares, and those of the lowest frequencies, depend on the mesh.", "Tunnelling between branches is in the conductivity, and is left out of the shares of the heat and of the medians.", "An element's sites are numbered in the order in which the structure lists them.", "The heat capacity and the diffusivity too are the vibrations' alone.", "Wavevectors q are in the reciprocal axes of the conventional cell.", "The remaining notes are on the crystal's structure and ground state.", "r²SCAN can make the volume of a compound of divalent Eu 5% too small.", "r²SCAN puts europium's filled 4f states too high, so the real gap may be much wider than r²SCAN's.", "r²SCAN can choose the wrong magnetic order, or give one to a crystal that really has none."], "caution": "The crystal's structure or ground state is in some doubt; see the notes after the results.", "structure": {"cell": {"a": 9.663, "b": 9.057, "c": 6.851, "beta": 99.03}, "sites": [["Eu", "4e", 0, 0.1155, 0.25], ["Eu", "8f", 0.187, 0.4381, 0.0669], ["B", "8f", 0.1375, 0.2432, 0.6261], ["O", "8f", 0.0461, 0.3267, 0.4952], ["O", "8f", 0.1374, 0.0905, 0.6127], ["O", "8f", 0.2353, 0.3124, 0.7663]], "relaxed_in": "r²SCAN", "starting_structure": "a measured one from the Crystallography Open Database"}, "values": {"conductivity_W_per_m_K": 2.7, "conductivity_by_axis_W_per_m_K": {"a": 2.8, "b": 2.9, "c": 2.5}, "principal_conductivities_W_per_m_K": [2.3, 2.9, 3.0], "isotopically_pure_conductivity_W_per_m_K": 2.8, "conductivity_in_100_nm_grains_W_per_m_K": 2.0, "conductivity_by_axis_within_one_100_nm_grain_W_per_m_K": {"a": 2.0, "b": 2.1, "c": 1.9}, "frequency_below_which_heat_is_carried_in_100_nm_grains_cm-1": {"50%": 51, "90%": 128}, "percent_of_heat_by_the_lowest_three_branches_in_100_nm_grains": 66, "lattice_thermal_diffusivity_mm2_per_s": 1.2, "isochoric_heat_capacity_MJ_per_m3_K": 2.18, "heat_carriers": {"median_free_path_nm": 29, "median_speed_km_per_s": 2.1, "median_lifetime_ps": 11, "percent_of_heat_capacity_that_carries_half_the_heat": 0.75}, "frequency_below_which_heat_is_carried_cm-1": {"50%": 45, "90%": 109}, "percent_of_heat_by_frequency_cm-1": {"0 to 20": 9, "20 to 40": 32, "40 to 60": 29, "60 to 80": 11, "80 to 100": 7, "100 to 120": 4, "120 to 140": 3, "140 to 160": 1, "over 160": 5}, "percent_of_heat_by_branch": {"1": 27, "2": 24, "3": 24, "4": 4, "5": 3, "6": 2, "7 to 66": 17}, "modes_that_carry_the_most_heat": [{"branch": 3, "at": "q = (0, 1/5, 0)", "equivalent_wavevectors": 2, "frequency_cm-1": 41, "speed_km_per_s": 5.4, "lifetime_ps": 21, "percent_of_heat": 4.5}, {"branch": 3, "at": "q = (1/5, 0, 0)", "equivalent_wavevectors": 2, "frequency_cm-1": 32, "speed_km_per_s": 4.7, "lifetime_ps": 27, "percent_of_heat": 4.1}, {"branch": 3, "at": "q = (1/5, 1/5, 0)", "equivalent_wavevectors": 4, "frequency_cm-1": 51, "speed_km_per_s": 4.7, "lifetime_ps": 13, "percent_of_heat": 3.7}, {"branch": 2, "at": "q = (1/5, 0, 0)", "equivalent_wavevectors": 2, "frequency_cm-1": 17, "speed_km_per_s": 2.4, "lifetime_ps": 74, "percent_of_heat": 3.0}, {"branch": 3, "at": "q = (0, 0, 1/5)", "equivalent_wavevectors": 2, "frequency_cm-1": 45, "speed_km_per_s": 4.6, "lifetime_ps": 12, "percent_of_heat": 2.6}, {"branch": 1, "at": "q = (1/5, 0, 0)", "equivalent_wavevectors": 2, "frequency_cm-1": 15, "speed_km_per_s": 2.2, "lifetime_ps": 72, "percent_of_heat": 2.3}, {"branch": 2, "at": "q = (0, 1/5, 0)", "equivalent_wavevectors": 2, "frequency_cm-1": 20, "speed_km_per_s": 2.5, "lifetime_ps": 42, "percent_of_heat": 2.0}, {"branch": 1, "at": "q = (1/5, 1/5, 0)", "equivalent_wavevectors": 4, "frequency_cm-1": 21, "speed_km_per_s": 2.0, "lifetime_ps": 35, "percent_of_heat": 1.9}], "heat_capacity_weighted_anharmonic_linewidth_percent_of_frequency": 2.4, "cubic_forces_at_classical_thermal_displacements_percent_of_harmonic": 15, "four_phonon_percent_of_heat_carrying_phonons_scattering": 9, "tunnelling_percent_of_conductivity": 10}, "ground_state": {"method": "r²SCAN", "program": "dft", "energy_above_hull_meV_per_atom": 4, "magnetic_order": "ferromagnetic"}, "notes_on_the_results": {"notes": ["The direction of the lowest principal value lies 28° from c.", "The conductivity would be 9% higher without four-phonon scattering, and unchanged in the relaxation-time approximation.", "Our own correction for the longest sound waves, which phono3py's mesh samples poorly, gives 16% of the conductivity.", "The grains' walls are taken to scatter every phonon. The conductivity in grains includes 0.28 W/(m K) of tunnelling, which was calculated again with the walls' scattering added to the modes' widths. The values by axis within one grain include tunnelling.", "Tunnelling isn't calculated again for the mean values without four-phonon scattering and with one isotope of each element, but is held at 0.28 W/(m K).", "By the fitted force constants, the lowest optical mode at Γ is 53 cm⁻¹, with 86% of its kinetic energy on Eu (70% on Eu2 and 15% on Eu1) and 13% on O; and the lowest mode of the waves that double the cell, at q = (1/2, 1/2, 0), is 44 cm⁻¹, moving the atoms mostly along c, with 84% of its kinetic energy on Eu (53% on Eu2 and 31% on Eu1) and 14% on O. A mode can be low because its atoms are heavy, so these shares needn't show which atom is held most loosely.", "A separate calculation of its harmonic spectrum, by frozen waves, found no imaginary mode at its own wavevectors.", "The remaining notes are on the crystal's structure and ground state.", "The crystal's relaxation began in space group R-3c with 22 atoms in the primitive cell, and didn't keep that symmetry.", "Going by its formulas, the lowest mixture of competing phases holds more trivalent Eu than the crystal does. r²SCAN binds that ion too weakly, and so puts the crystal too low against that mixture."]}, "run_times": {"this_property": ["Drawing of randomly displaced supercells: 4 s on 4 vCPUs (AMD EPYC).", "r²SCAN single point, 40 runs (spin-polarised): from 71 s (132 atoms, 4 k-points) to 9.1 min (220 atoms, 9 k-points) on 16 vCPUs (AMD EPYC), summing to 1.8 h.", "PBEsol+U single point, 3 runs (spin-polarised): from 15 s (44 atoms, 20 k-points) to 32 s (44 atoms, 72 k-points) on 16 vCPUs (AMD EPYC), summing to 63 s.", "PBEsol+U relaxation (44 atoms, 20 k-points, spin-polarised, 6 steps): 36 s on 16 vCPUs (AMD EPYC).", "PBEsol+U single point with band energies, 2 runs (22 atoms, 147 k-points, spin-polarised): 14 s (bands at 5 k-points) and 31 s (bands at 77 k-points) on 16 vCPUs (AMD EPYC).", "PBEsol+U DFPT permittivity and Born charges with their ground state (22 atoms, 48 k-points, further k-points of its own for the field's response, spin-polarised): 75 s on 16 vCPUs (AMD EPYC).", "phono3py and FourPhonon, phonon Boltzmann transport with three-phonon scattering and randomly sampled four-phonon processes, after a fit of force constants to given forces (22 atoms, 250 three-phonon q-points): 5.3 min on 16 vCPUs (AMD EPYC).", "Together these used 31 vCPU-hours."]}}